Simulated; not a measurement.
{"material": "amorphous SiO₂/largely crystalline HfO₂ with an oxide layer of 75% Ti and 25% Hg", "family": "dipole layers between amorphous silica and largely crystalline hafnia", "design": {"dopant": "Ti", "codopant": "Hg", "share": 25}, "added_cations_1e14_per_cm2": {"Hg": 1.81, "Ti": 5.44}, "method": "Learned potentials made this structure. NEP89 quenched the two films, and PET-MAD relaxed them, and then, with every mass set to 25 u, melted the middle of the stack at 5000 K, held it at 3200 K for 4.5 ps, cooled it to 1400 K in 9 ps and then to 100 K, and relaxed it. r²SCAN at 500 eV (PAW, Γ point, dipole correction) then relaxed it for up to 12 steps, towards 0.12 eV/Å. Atoms tagged 0 stayed where the potentials put them, and those tagged 2 moved as one body. The undoped stacks' and crystalline oxides' values were calculated beforehand in the DFT code, with the same PAW files. A threshold shift is the vacuum step of a blank, which is the same stack with a layer of HfO₂, less this stack's.", "check_against_measurements": "This method missed its check: for six elements, differences between mean shifts were 0.32 V off, where 0.25 was allowed and predicting no change gives 0.44. That supports a large change's direction, and not its size. The other quantities are unchecked. No measured shift was compared for Hg. Measured with Ti alone, in other stacks: about +0.25 V for 1 nm of its oxide (Maeng et al., Applied Physics Letters 96, 082905, 2010).", "limits": "There is no silicon channel, gate metal or fixed charge, and the layer was put at the interface by hand. The potentials have no explicit long-range electrostatics. PET-MAD's energies favour large dipoles more than r²SCAN's do, so it probably exaggerates differences between layers. The slab's free faces can set its gap. The melt's height is fixed by an assumed volume for each oxide, which the added thickness mostly repeats.", "note": "This is one small glass. Its step scatters from glass to glass by 0.6 to 1.2 V, depending on the layer, so only the mean of many is a prediction. A state's shares are as the DFT code divides it among the atoms, and another division would give other shares.", "zero_of_the_shifts": "The blank only adds HfO₂ to HfO₂, which should shift nothing, yet its vacuum step lies 0.26 ± 0.05 V from that of the stack with no layer, for an unknown cause. So the zero of these shifts is unsure by about that much, and those from the blank were mostly more negative than the measured ones.", "threshold_shift_of_all_cells_V": {"mean": -0.39, "standard_error": 0.068, "cells": 112, "mean_from_the_stack_with_no_layer": -0.12}, "r2SCAN": {"vacuum_step_hafnia_less_silica_eV": -0.941, "slab_gap_eV": 3.133, "highest_filled_state_shares": {"O": 0.95, "Si": 0.01, "Hf": 0.04, "Ti": 0.01, "Hg": 0.0}, "lowest_empty_state_shares": {"O": 0.22, "Si": 0.0, "Hf": 0.05, "Ti": 0.73, "Hg": 0.0}, "threshold_shift_V": -0.009, "largest_force_left_eV_per_angstrom": 0.101, "dopants": {"Hg": {"effective_coordination_number": 2.01, "oxygen_bond_angstrom": 1.956, "share_of_its_oxygens_on_Si": 1.0, "share_of_its_oxygens_on_Hf": 0.0}, "Ti": {"effective_coordination_number": 4.53, "oxygen_bond_angstrom": 1.873, "share_of_its_oxygens_on_Si": 0.44, "share_of_its_oxygens_on_Hf": 0.6}}, "Si_O_Si_bridges": 38, "oxygens_on_one_Si": 20, "O_O_bonds": 0}, "structure_from_the_learned_potentials": {"cell_angstrom": [10.5, 10.5, 29.0], "elements": "O O O O Si O O Si O O O Si O O Si O O Si O O O O O O O O O O Si O Si O Si O O Si O Si O O O O Si O Si O O Si O O Si Si Si O O Si O O O O O Si Si O Si Si O Si Si Si O O O O O O O O O O Hf Hf Hf Hf Hf O Hf O O Hf Hf O O O O O O O O Hf O O O Hf Hf O Hf O O Hf Hf O Hf O O Hf O O O O O O Hf O O Hf Hf Hf O O Hf Hf Hf O Hf O O O O O O O O O O Ti O O O Ti Ti O O O Hg Ti O O O O O Hg Ti O O Ti", "tags": "0100001010110000100011001011011001110111011010101010100011111110001101102121212122212111221212222211221212211112222121111221121121112222111112211111111111111111111111", "positions_angstrom": [[1.927, 1.31, 7.765], [6.733, 7.194, 14.68], [3.949, 4.829, 5.994], [0.362, 1.265, 5.644], [1.901, 1.433, 6.132], [4.692, 8.739, 5.51], [6.442, 6.629, 11.79], [2.369, 4.428, 6.124], [1.411, 1.436, 12.051], [0.579, 6.617, 7.568], [1.171, 6.693, 11.82], [7.563, 5.819, 10.991], [9.398, 4.539, 7.345], [5.057, 4.369, 8.195], [8.849, 8.543, 6.19], [2.846, 0.21, 5.618], [1.464, 7.932, 14.119], [0.757, 1.27, 8.882], [10.086, 7.746, 5.469], [2.122, 8.178, 5.989], [10.492, 9.868, 15.823], [9.08, 5.791, 11.763], [7.41, 8.107, 5.557], [7.438, 3.297, 8.57], [5.501, 2.398, 10.267], [5.612, 6.641, 6.804], [4.776, 8.105, 9.881], [3.625, 7.4, 12.466], [5.364, 5.053, 6.764], [0.309, 3.788, 12.188], [4.663, 1.062, 10.66], [6.166, 9.104, 7.628], [8.04, 3.655, 7.093], [2.718, 3.725, 11.26], [0.196, 5.219, 9.703], [8.604, 7.849, 9.309], [9.86, 1.13, 8.077], [1.842, 0.172, 11.125], [4.57, 0.963, 12.271], [0.78, 2.601, 9.794], [2.357, 2.89, 5.571], [7.67, 8.824, 10.166], [7.496, 2.806, 14.407], [6.804, 4.389, 6.283], [1.339, 2.91, 11.313], [1.598, 4.3, 7.58], [5.724, 9.139, 15.69], [5.981, 8.136, 6.32], [6.423, 1.863, 13.676], [1.528, 5.65, 5.369], [4.806, 1.569, 13.774], [9.491, 1.085, 6.49], [7.032, 2.984, 10.091], [8.904, 10.156, 6.038], [3.611, 9.394, 7.816], [0.962, 7.053, 6.051], [7.861, 6.391, 9.498], [1.988, 9.288, 11.892], [10.011, 7.696, 10.115], [0.775, 10.498, 9.896], [7.005, 4.34, 10.955], [9.038, 9.204, 15.798], [6.623, 8.806, 14.372], [8.875, 8.168, 7.764], [4.966, 9.235, 8.707], [0.256, 5.11, 8.083], [7.176, 2.628, 15.975], [10.442, 6.335, 10.871], [3.306, 9.262, 6.217], [2.045, 7.826, 12.649], [5.405, 0.004, 9.666], [8.444, 2.309, 6.27], [2.652, 6.574, 23.568], [2.74, 0.028, 20.015], [2.647, 1.325, 23.571], [3.136, 2.697, 19.45], [6.149, 9.015, 23.627], [7.642, 1.276, 18.453], [4.396, 1.365, 21.617], [2.304, 9.986, 17.226], [9.65, 5.203, 22.097], [4.4, 2.618, 23.201], [0.901, 7.867, 23.199], [5.122, 7.19, 16.388], [7.898, 7.868, 23.199], [1.998, 3.914, 15.905], [8.249, 6.008, 15.556], [4.995, 1.02, 17.529], [7.899, 1.367, 21.616], [0.9, 2.617, 23.2], [1.063, 2.824, 19.629], [2.65, 9.015, 23.631], [9.271, 5.441, 17.206], [0.901, 4.089, 21.811], [0.896, 1.366, 21.615], [2.65, 3.766, 23.629], [9.648, 6.572, 23.569], [7.897, 6.617, 21.614], [9.654, 5.951, 19.853], [1.34, 8.366, 16.093], [6.148, 6.574, 23.569], [9.65, 3.763, 23.622], [2.519, 7.921, 19.628], [2.652, 10.453, 22.102], [7.808, 9.664, 19.071], [6.149, 1.325, 23.571], [6.149, 5.204, 22.098], [4.302, 5.684, 15.373], [7.05, 7.81, 19.299], [7.825, 5.952, 18.898], [4.407, 1.049, 19.47], [7.899, 9.34, 21.811], [6.15, 10.454, 22.101], [9.65, 9.012, 23.622], [6.15, 3.765, 23.626], [1.092, 9.941, 18.959], [4.397, 6.615, 21.612], [4.382, 6.246, 18.184], [3.404, 8.297, 15.837], [9.691, 3.14, 20.225], [7.609, 4.458, 14.115], [4.399, 4.088, 21.812], [4.399, 7.866, 23.199], [10.103, 5.001, 14.803], [7.477, 3.889, 18.399], [7.9, 2.618, 23.2], [7.903, 2.614, 19.886], [4.394, 4.361, 19.208], [4.4, 9.338, 21.812], [2.676, 5.246, 20.007], [1.038, 6.489, 19.214], [4.46, 7.678, 19.541], [9.651, 10.453, 22.099], [0.903, 9.34, 21.812], [2.65, 5.203, 22.099], [7.899, 4.09, 21.81], [6.051, 10.377, 20.027], [0.383, 8.218, 18.214], [6.061, 5.336, 20.003], [0.672, 1.332, 18.538], [6.892, 6.284, 17.054], [9.65, 1.321, 23.572], [0.898, 6.614, 21.615], [5.951, 9.07, 12.91], [9.426, 7.616, 15.559], [3.769, 4.027, 15.638], [8.041, 9.584, 14.537], [5.691, 2.675, 19.607], [4.769, 3.672, 17.27], [4.072, 9.992, 16.431], [5.18, 7.897, 11.694], [4.183, 3.014, 14.169], [8.16, 2.117, 10.856], [8.236, 9.383, 17.19], [3.719, 4.255, 9.638], [0.585, 4.914, 16.618], [3.118, 0.766, 10.27], [9.012, 2.475, 13.895], [0.883, 4.396, 18.378], [9.596, 10.087, 19.934], [4.76, 8.84, 17.991], [8.08, 0.19, 10.562], [6.357, 2.459, 17.549], [1.446, 6.435, 16.955], [4.208, 0.548, 14.886], [9.503, 4.143, 13.351]]}, "structure_after_r2SCAN": {"cell_angstrom": [10.5, 10.5, 29.0], "elements": "O O O O Si O O Si O O O Si O O Si O O Si O O O O O O O O O O Si O Si O Si O O Si O Si O O O O Si O Si O O Si O O Si Si Si O O Si O O O O O Si Si O Si Si O Si Si Si O O O O O O O O O O Hf Hf Hf Hf Hf O Hf O O Hf Hf O O O O O O O O Hf O O O Hf Hf O Hf O O Hf Hf O Hf O O Hf O O O O O O Hf O O Hf Hf Hf O O Hf Hf Hf O Hf O O O O O O O O O O Ti O O O Ti Ti O O O Hg Ti O O O O O Hg Ti O O Ti", "tags": "0100001010110000100011001011011001110111011010101010100011111110001101102121212122212111221212222211221212211112222121111221121121112222111112211111111111111111111111", "positions_angstrom": [[1.927, 1.31, 7.765], [6.891, 7.336, 14.487], [3.949, 4.829, 5.994], [0.362, 1.265, 5.644], [1.901, 1.433, 6.132], [4.692, 8.739, 5.51], [6.509, 6.563, 11.74], [2.369, 4.428, 6.124], [1.468, 1.395, 12.026], [0.579, 6.617, 7.568], [1.308, 6.688, 11.682], [7.653, 5.756, 10.981], [9.398, 4.539, 7.345], [5.057, 4.369, 8.195], [8.849, 8.543, 6.19], [2.846, 0.21, 5.618], [1.604, 7.85, 13.998], [0.757, 1.27, 8.882], [10.086, 7.746, 5.469], [2.122, 8.178, 5.989], [10.701, 9.972, 15.459], [9.174, 5.819, 11.75], [7.41, 8.107, 5.557], [7.438, 3.297, 8.57], [5.562, 2.389, 10.233], [5.612, 6.641, 6.804], [4.799, 8.051, 9.808], [3.763, 7.373, 12.369], [5.364, 5.053, 6.764], [0.44, 3.83, 12.119], [4.679, 1.078, 10.608], [6.166, 9.104, 7.628], [8.04, 3.655, 7.093], [2.84, 3.602, 11.258], [0.216, 5.212, 9.691], [8.609, 7.788, 9.294], [9.86, 1.13, 8.077], [1.899, 0.152, 11.073], [4.556, 0.996, 12.206], [0.813, 2.598, 9.79], [2.357, 2.89, 5.571], [7.621, 8.704, 10.161], [7.576, 2.902, 14.184], [6.804, 4.389, 6.283], [1.42, 2.866, 11.296], [1.598, 4.3, 7.58], [5.878, 9.305, 15.484], [5.981, 8.136, 6.32], [6.504, 1.973, 13.428], [1.528, 5.65, 5.369], [4.89, 1.716, 13.627], [9.491, 1.085, 6.49], [7.109, 2.921, 10.088], [8.904, 10.156, 6.038], [3.611, 9.394, 7.816], [0.962, 7.053, 6.051], [7.942, 6.294, 9.468], [2.117, 9.263, 11.802], [10.027, 7.71, 10.09], [0.795, 10.487, 9.878], [7.182, 4.246, 11.001], [9.22, 9.37, 15.505], [6.771, 8.94, 14.172], [8.875, 8.168, 7.764], [4.966, 9.235, 8.707], [0.256, 5.11, 8.083], [7.272, 2.695, 15.739], [10.513, 6.359, 10.826], [3.306, 9.262, 6.217], [2.189, 7.794, 12.535], [5.429, -0.018, 9.666], [8.444, 2.309, 6.27], [2.84, 6.788, 23.323], [2.921, 0.238, 19.782], [2.836, 1.539, 23.326], [3.309, 2.928, 19.245], [6.337, 9.228, 23.381], [7.809, 1.479, 18.237], [4.584, 1.578, 21.371], [2.45, 10.095, 17.028], [9.838, 5.417, 21.851], [4.588, 2.832, 22.955], [1.089, 8.08, 22.953], [5.273, 7.343, 16.182], [8.086, 8.081, 22.953], [2.158, 4.067, 15.7], [8.388, 6.15, 15.393], [5.149, 1.205, 17.322], [8.087, 1.581, 21.37], [1.088, 2.83, 22.954], [1.235, 2.883, 19.402], [2.838, 9.229, 23.385], [9.461, 5.699, 17.057], [1.089, 4.302, 21.565], [1.084, 1.58, 21.369], [2.838, 3.98, 23.383], [9.836, 6.785, 23.323], [8.085, 6.831, 21.368], [9.836, 6.055, 19.683], [1.502, 8.483, 15.905], [6.336, 6.787, 23.323], [9.838, 3.976, 23.376], [2.582, 8.184, 19.389], [2.84, 10.667, 21.856], [8.01, 9.89, 18.791], [6.337, 1.538, 23.326], [6.337, 5.417, 21.852], [4.447, 5.864, 15.143], [7.37, 8.023, 18.983], [8.01, 6.149, 18.68], [4.586, 1.252, 19.252], [8.087, 9.554, 21.565], [6.338, 10.667, 21.855], [9.838, 9.225, 23.376], [6.338, 3.979, 23.38], [1.263, 10.034, 18.773], [4.585, 6.828, 21.366], [4.526, 6.463, 17.96], [3.564, 8.45, 15.636], [9.886, 3.269, 20.002], [7.716, 4.554, 13.948], [4.587, 4.302, 21.566], [4.587, 8.079, 22.953], [10.212, 5.072, 14.692], [7.666, 4.063, 18.128], [8.088, 2.832, 22.954], [8.084, 2.834, 19.648], [4.57, 4.565, 18.974], [4.588, 9.552, 21.566], [2.893, 5.54, 19.759], [1.162, 6.619, 18.987], [4.492, 7.877, 19.339], [9.839, 10.667, 21.853], [1.091, 9.553, 21.567], [2.838, 5.417, 21.853], [8.087, 4.303, 21.564], [6.236, 10.579, 19.786], [0.494, 8.35, 17.973], [6.256, 5.53, 19.754], [0.874, 1.43, 18.274], [7.017, 6.405, 16.848], [9.838, 1.535, 23.326], [1.087, 6.828, 21.369], [6.059, 9.146, 12.714], [9.534, 7.76, 15.332], [3.925, 4.21, 15.429], [8.191, 9.722, 14.255], [5.859, 2.885, 19.357], [4.928, 3.878, 17.042], [4.212, 10.147, 16.27], [5.304, 7.886, 11.592], [4.327, 3.194, 13.961], [8.242, 2.002, 10.765], [8.462, 9.663, 16.9], [3.754, 4.229, 9.64], [0.757, 5.035, 16.453], [3.145, 0.776, 10.186], [9.09, 2.543, 13.704], [1.05, 4.518, 18.2], [9.791, 10.26, 19.695], [4.914, 9.042, 17.82], [8.072, 0.075, 10.535], [6.505, 2.632, 17.34], [1.631, 6.552, 16.785], [4.303, 0.744, 14.774], [9.622, 4.22, 13.242]]}, "run_times": ["melt and quench of 2 cells with the learned potential PET-MAD, 64 runs (166 atoms): 3,304 to 5,383 s each on 4 vCPUs (AMD EPYC, Intel Xeon).", "r²SCAN relaxation, 123 runs (166 atoms): 114 to 1,283 s each on 16 vCPUs (AMD EPYC, Intel Xeon).", "HSE06 single point, 4 runs (166 atoms): 434 to 530 s each on 16 vCPUs (AMD EPYC)."]}